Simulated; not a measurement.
{"formula": "InCrZrS3", "space_group": "Cmcm", "property": "relaxed structure and formation energy", "method": {"name": "r²SCAN", "program": "dft", "known_error": "On magnetic metals in our tests, it missed measured formation enthalpies by 0.08 eV per atom and volumes by 2% on average. Its competing phases and elements may have used any of our builds. Put on one zero, their energies agreed within 0.13 meV per atom in nine of ten, but about one magnetic run in fifty ended in another state."}, "notes": ["A learned potential took the relaxation's first steps, and DFT finished it. No distortion of lower symmetry was looked for, except any that an order of spins or orbitals brings, so the crystal may be unstable against one.", "The hull is built from a list of measured and predicted phases of these elements, in the same method. Most of those were relaxed by a learned potential and then loosely by DFT, which in a few left the potential's cell as it was.", "In our tests the cohesive energies of 22 transition metals missed by 0.4 eV per atom on average, and a compound carries its elements' errors in proportion.", "The states at the Fermi level are averaged over about 0.1 eV.", "A label such as S1 counts that element's sites, in the structure's order.", "Our list of phases has no other structure of this formula, so none was compared.", "A non-collinear magnetic order, of which none was calculated, may be lower.", "Without a U, r²SCAN can turn an insulating sulfide or selenide with moments into a metal, as r²SCAN did GaV₄S₈ in our tests, though most such metals had no gap in HSE06 either.", "r²SCAN can give a metal moments that are too large, or that the real one lacks, and can choose the wrong order."], "caution": "Some of these results are doubtful; see the notes after them.", "values": {"formation_energy_eV_per_atom": -1.143, "energy_above_hull_meV_per_atom": 73, "cohesive_energy_eV_per_atom": 4.55, "band_gap_eV": 0.0, "states_at_fermi_level_per_eV_per_atom": 0.24, "unenhanced_sommerfeld_coefficient_mJ_per_K2_per_mol_of_atoms": 0.57, "density_g_per_cm3": 4.64, "volume_Å3_per_atom": 21.11, "magnetic_order": "antiferromagnetic", "kind_of_order_is_decided_in_this_method": true, "net_moment_μB_per_formula_unit": 0.0, "dimensions_of_bonding": 3, "is_polar": false, "nearest_neighbours_Å": {"Cr–S": 2.39, "Zr–S": 2.57, "In–Cr": 3.01}, "neighbours": {"In": "2 Cr at 3.01 Å, 8 S (2 at 3.03, 2 at 3.28 and 4 at 3.54 Å) and 2 In at 3.65 Å [1 more S at 4.11 Å]", "Cr": "4 S (2 at 2.39 and 2 at 2.50 Å), 2 In at 3.01 Å and 4 Zr at 3.40 Å", "Zr": "6 S at 2.57 Å, 4 Cr at 3.40 Å and 2 Zr at 3.65 Å [ZrS₆ octahedron]", "S1": "2 Cr at 2.50 Å, 2 Zr at 2.57 Å and 2 In at 3.28 Å", "S2": "1 Cr at 2.39 Å, 2 Zr at 2.57 Å and 1 In at 3.03 Å"}, "shortest_distances_of_other_pairs_Å": {"Cr–Cr": 3.65}, "lowest_mixture_of_other_formulas": [{"formula": "Zr5S8", "space_group": "R-3m", "share_of_atoms": 0.433, "formation_energy_eV_per_atom": -1.854, "structure_is_by_analogy": true}, {"formula": "Cr3S4", "space_group": "C2/m", "share_of_atoms": 0.389, "formation_energy_eV_per_atom": -1.019, "structure_is_from": "the Materials Project"}, {"formula": "In", "share_of_atoms": 0.156}, {"formula": "InS", "space_group": "P6_3/mmc", "share_of_atoms": 0.022, "formation_energy_eV_per_atom": -0.707, "structure_is_by_analogy": true}], "energy_above_that_mixture_meV_per_atom": 73}, "structure": {"cell": {"a": 3.649, "b": 13.657, "c": 10.168}, "sites": [["In", "4c", 0, 0.2729, 0.25], ["Cr", "4c", 0, 0.5979, 0.25], ["Zr", "4a", 0, 0, 0], ["S", "4c", 0, 0.9723, 0.25], ["S", "8f", 0, 0.3681, 0.519]], "relaxed_in": "r²SCAN", "before_relaxation": {"source": "a calculated one from the Open Quantum Materials Database", "space_group": "Cmcm", "cell": {"a": 3.662, "b": 13.457, "c": 10.1}, "sites": [["In", "4c", 0, 0.2625, 0.25], ["Cr", "4c", 0, 0.5777, 0.25], ["Zr", "4a", 0, 0, 0], ["S", "4c", 0, 0.9598, 0.25], ["S", "8f", 0, 0.3653, 0.5278]]}}, "notes_on_the_results": {"notes": ["Through its 8 S, In shares faces with 2 In, edges with 4 In, 3 Cr and 6 Zr, and corners with 4 Cr and 4 Zr. Through its 4 S, Cr shares edges with 3 In and 4 Zr, and corners with 4 In and 2 Cr (Cr–S–Cr 94°). Through its 6 S, Zr shares edges with 6 In, 4 Cr and 2 Zr, and corners with 4 In and 2 Zr (Zr–S–Zr 163°).", "The formation energy is relative to tetragonal In, antiferromagnetic bcc Cr, ω-Zr (lower in r²SCAN than its usual form) and orthorhombic S₈.", "The InS in the mixture lies 5 meV per atom below a measured form, which is in space group Pnnm (COD 1540925).", "In its magnetic order, a distortion shifts atoms by up to 0.02 Å, which is averaged out in the structure that is given.", "It has no gap, as the valence and conduction bands overlap, by at least 0.24 eV."]}, "run_times": {"relaxation_and_ground_state": ["The learned potential PET-OMat, first guess at the structure, which DFT may not use (12 atoms): 9 s on 4 vCPUs (Intel Xeon).", "r²SCAN single point, 4 runs (12 atoms, spin-polarised): from 23 s (40 k-points) to 51 s (144 k-points, light settings) on 4 vCPUs (Intel Xeon), summing to 2.4 min.", "r²SCAN single point, 12 runs (spin-polarised, light settings): from 6 s (12 atoms, 180 k-points) to 27 s (48 atoms, 48 k-points) on 16 vCPUs, summing to 3.2 min.", "r²SCAN relaxation, 4 runs (spin-polarised): from 19 s (12 atoms, 432 k-points, 3 steps) to 2.8 min (24 atoms, 90 k-points, 7 steps) on 16 vCPUs, summing to 4.7 min.", "r²SCAN single point with band energies, 3 runs (24 atoms, 192 k-points, spin-polarised): from 47 s (bands at 30 k-points) to 2.0 min (bands at 174 k-points) on 16 vCPUs, summing to 4.5 min.", "Together these used 3.5 vCPU-hours."]}}